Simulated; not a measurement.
{"series": "Binding of F⁻, to give Sc(III) with n × fluoride, at a net charge of +3 − n", "what_changes": "the number of ligands, n", "about": "These values are gathered from the members' own records, and the series may have further members that aren't given here. A pair of members is compared in the methods that have both. The methods disagree on it if two put it in opposite orders, each by more than any stated margin, and it's otherwise too close to tell if one is within that margin. Signs are counted likewise. A percentage is null where the mean size is within the margin. Agreement between methods doesn't show that they're right.", "quantities": [{"quantity": "log₁₀ K of binding, with 12 outer waters", "methods_and_checks": ["Single points in def2-TZVPD and SMD water, with any CCSD(T) in a local approximation (DLPNO) and near its basis limit, on B3LYP-D4's structures and vibrations of the lowest forms that a learned potential proposed, at 25 °C. Any CCSD(T) has ωB97M-V's outer waters. All methods share their arrangements, which scatter by about 6 kJ/mol a solute, so small differences between members may be chance. Against 553 binding constants that were measured, or follow from measured constants, ωB97M-V's values with 12 outer waters were 2.5 powers of ten off on average (50% of their mean size), with a mean error of +1.8. The other methods' average misses were: PBE0-D3(BJ) 3.3, r²SCAN-D4 2.9, CCSD(T) 2.5 (on 131). Between like-charged cases that differ only in the ion or the ligand, the 2741 changes were off by 67% of their measured mean size, and 92% of the 1754 of a power of ten or more had the right sign. Within one oxidation state, the 2708 changes were off by 67% of their measured mean size, and 92% of the 1736 of a power of ten or more had the right sign. The check of ωB97M-V, whose marks were 2 powers of ten, 50% and 85%, was missed."], "members": [{"member": "n = 1", "note": "[Sc(H₂O)₇]³⁺ + F⁻ ⇌ [ScF(H₂O)₅]²⁺ + 2 H₂O.", "ωB97M-V": 5.4, "PBE0-D3(BJ)": 7.9, "r²SCAN-D4": 5.7, "CCSD(T)": 7.4}, {"member": "n = 2", "note": "[ScF(H₂O)₅]²⁺ + F⁻ ⇌ [ScF₂(H₂O)₄]⁺ + H₂O.", "ωB97M-V": 9.1, "PBE0-D3(BJ)": 8.6, "r²SCAN-D4": 8.8, "CCSD(T)": 10.4}, {"member": "n = 3", "note": "[ScF₂(H₂O)₄]⁺ + F⁻ ⇌ [ScF₃(H₂O)₃] + H₂O.", "ωB97M-V": 1.4, "PBE0-D3(BJ)": 0.7, "r²SCAN-D4": 1.2, "CCSD(T)": 2.8}, {"member": "n = 4", "note": "[ScF₃(H₂O)₃] + F⁻ ⇌ [ScF₄(H₂O)₂]⁻ + H₂O.", "ωB97M-V": 4.8, "PBE0-D3(BJ)": 4.8, "r²SCAN-D4": 4.3, "CCSD(T)": 6.2}, {"member": "n = 5", "note": "[ScF₄(H₂O)₂]⁻ + F⁻ ⇌ [ScF₅(H₂O)]²⁻ + H₂O.", "ωB97M-V": 2.6, "PBE0-D3(BJ)": 1.7, "r²SCAN-D4": 2.1, "CCSD(T)": 3.5}, {"member": "n = 6", "note": "[ScF₅(H₂O)]²⁻ + F⁻ ⇌ [ScF₆]³⁻ + H₂O.", "ωB97M-V": -2.4, "PBE0-D3(BJ)": -3.4, "r²SCAN-D4": -3.4}], "agreement": {"margin": 0.5, "all methods": {"on_each_member's_sign": {"agree": 6, "disagree": 0}, "on_each_pair's_order": {"agree": 15, "disagree": 0}}, "PBE0-D3(BJ) against ωB97M-V": {"on_each_member's_sign": {"agree": 6, "disagree": 0}, "on_each_pair's_order": {"agree": 15, "disagree": 0}, "mean_difference": -0.1, "mean_absolute_difference_as_percent_of_the_mean_size": 21.8, "mean_absolute_difference_in_changes_between_members_as_percent_of_their_mean_size": 28.5}, "r²SCAN-D4 against ωB97M-V": {"on_each_member's_sign": {"agree": 6, "disagree": 0}, "on_each_pair's_order": {"agree": 15, "disagree": 0}, "mean_difference": -0.367, "mean_absolute_difference_as_percent_of_the_mean_size": 10.9, "mean_absolute_difference_in_changes_between_members_as_percent_of_their_mean_size": 10.6}, "CCSD(T) against ωB97M-V": {"on_each_member's_sign": {"agree": 5, "disagree": 0}, "on_each_pair's_order": {"agree": 10, "disagree": 0}, "mean_difference": 1.4, "mean_absolute_difference_as_percent_of_the_mean_size": 30.0, "mean_absolute_difference_in_changes_between_members_as_percent_of_their_mean_size": 12.6}}}, {"quantity": "log₁₀ K of binding, with no outer waters", "methods_and_checks": ["Single points in def2-TZVPD and SMD water, with any CCSD(T) in a local approximation (DLPNO) and near its basis limit, on B3LYP-D4's structures and vibrations of the lowest forms that a learned potential proposed, at 25 °C. Each species' form was chosen by ωB97M-V, allowing for outer waters, and so needn't be its lowest without them, or in another method. Against 553 binding constants that were measured, or follow from measured constants, ωB97M-V's values with no outer waters were 9.3 powers of ten off on average (185% of their mean size), with a mean error of +9.3. The other methods' average misses were: PBE0-D3(BJ) 10.0, r²SCAN-D4 10.1, LC-ωPBE-D3(BJ) 10.4, CCSD(T) 9.1 (on 188). Between like-charged cases that differ only in the ion or the ligand, the 2741 changes were off by 121% of their measured mean size, and 93% of the 1754 of a power of ten or more had the right sign. Within one oxidation state, the 2708 changes were off by 120% of their measured mean size, and 93% of the 1736 of a power of ten or more had the right sign. The check of ωB97M-V, whose marks were 2 powers of ten, 50% and 85%, was missed."], "members": [{"member": "n = 1", "note": "[Sc(H₂O)₇]³⁺ + F⁻ ⇌ [ScF(H₂O)₅]²⁺ + 2 H₂O.", "ωB97M-V": 25.5, "PBE0-D3(BJ)": 26.5, "r²SCAN-D4": 26.4, "LC-ωPBE-D3(BJ)": 26.1, "CCSD(T)": 27.5}, {"member": "n = 2", "note": "[ScF(H₂O)₅]²⁺ + F⁻ ⇌ [ScF₂(H₂O)₄]⁺ + H₂O.", "ωB97M-V": 21.5, "PBE0-D3(BJ)": 21.8, "r²SCAN-D4": 23.2, "LC-ωPBE-D3(BJ)": 20.8, "CCSD(T)": 22.8}, {"member": "n = 3", "note": "[ScF₂(H₂O)₄]⁺ + F⁻ ⇌ [ScF₃(H₂O)₃] + H₂O.", "ωB97M-V": 18.9, "PBE0-D3(BJ)": 19.0, "r²SCAN-D4": 20.3, "LC-ωPBE-D3(BJ)": 18.2, "CCSD(T)": 20.3}, {"member": "n = 4", "note": "[ScF₃(H₂O)₃] + F⁻ ⇌ [ScF₄(H₂O)₂]⁻ + H₂O.", "ωB97M-V": 14.7, "PBE0-D3(BJ)": 14.6, "r²SCAN-D4": 15.6, "LC-ωPBE-D3(BJ)": 14.0, "CCSD(T)": 16.1}, {"member": "n = 5", "note": "[ScF₄(H₂O)₂]⁻ + F⁻ ⇌ [ScF₅(H₂O)]²⁻ + H₂O.", "ωB97M-V": 10.6, "PBE0-D3(BJ)": 10.2, "r²SCAN-D4": 11.1, "LC-ωPBE-D3(BJ)": 9.9, "CCSD(T)": 11.5}, {"member": "n = 6", "note": "[ScF₅(H₂O)]²⁻ + F⁻ ⇌ [ScF₆]³⁻ + H₂O.", "ωB97M-V": 7.6, "PBE0-D3(BJ)": 7.1, "r²SCAN-D4": 7.9, "LC-ωPBE-D3(BJ)": 7.0}], "agreement": {"margin": 0.5, "all methods": {"on_each_member's_sign": {"agree": 6, "disagree": 0}, "on_each_pair's_order": {"agree": 15, "disagree": 0}}, "PBE0-D3(BJ) against ωB97M-V": {"on_each_member's_sign": {"agree": 6, "disagree": 0}, "on_each_pair's_order": {"agree": 15, "disagree": 0}, "mean_difference": 0.0667, "mean_absolute_difference_as_percent_of_the_mean_size": 2.4, "mean_absolute_difference_in_changes_between_members_as_percent_of_their_mean_size": 7.8}, "r²SCAN-D4 against ωB97M-V": {"on_each_member's_sign": {"agree": 6, "disagree": 0}, "on_each_pair's_order": {"agree": 15, "disagree": 0}, "mean_difference": 0.95, "mean_absolute_difference_as_percent_of_the_mean_size": 5.8, "mean_absolute_difference_in_changes_between_members_as_percent_of_their_mean_size": 7.7}, "LC-ωPBE-D3(BJ) against ωB97M-V": {"on_each_member's_sign": {"agree": 6, "disagree": 0}, "on_each_pair's_order": {"agree": 15, "disagree": 0}, "mean_difference": -0.467, "mean_absolute_difference_as_percent_of_the_mean_size": 4.0, "mean_absolute_difference_in_changes_between_members_as_percent_of_their_mean_size": 5.4}, "CCSD(T) against ωB97M-V": {"on_each_member's_sign": {"agree": 5, "disagree": 0}, "on_each_pair's_order": {"agree": 10, "disagree": 0}, "mean_difference": 1.4, "mean_absolute_difference_as_percent_of_the_mean_size": 7.7, "mean_absolute_difference_in_changes_between_members_as_percent_of_their_mean_size": 6.3}}}, {"quantity": "the product's shortest bond from the centre to that ligand, in Å", "methods_and_checks": ["B3LYP-D4 in C-PCM water, with no outer waters. Each species' form was chosen by ωB97M-V, allowing for outer waters, and so needn't be its lowest without them, or in another method."], "members": [{"member": "n = 1", "note": "In [ScF(H₂O)₅]²⁺.", "B3LYP-D4": 1.888}, {"member": "n = 2", "note": "In [ScF₂(H₂O)₄]⁺.", "B3LYP-D4": 1.913}, {"member": "n = 3", "note": "In [ScF₃(H₂O)₃].", "B3LYP-D4": 1.937}, {"member": "n = 4", "note": "In [ScF₄(H₂O)₂]⁻.", "B3LYP-D4": 1.96}, {"member": "n = 5", "note": "In [ScF₅(H₂O)]²⁻.", "B3LYP-D4": 1.982}, {"member": "n = 6", "note": "In [ScF₆]³⁻.", "B3LYP-D4": 2.045}]}]}